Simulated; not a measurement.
{"formula": "InGa3N4", "space_group": "P3m1", "property": "point defect", "of": {"defect": "Ni on Ga's site", "site": ["Ga", "1b", "1/3", "2/3", 0.2605]}, "method": {"name": "HSE06 supercell at one k-point, with the atoms held where r²SCAN left them after a search in PBEsol, and corrected for its size", "program": "VASP 6.6.1, with our DFT code for the band gap and the permittivities, and pydefect 0.10.1 for the correction", "known_error": "Twelve levels of V to Ni in five semiconductors, none an oxide or halide, lay 0.2 eV too near the valence band on average and up to 0.75."}, "notes": ["VASP then ran HSE06 on five of the defect's structures and on the perfect cell, with the atoms held. Those are the states that were stable in r²SCAN or might become so, with any other spin that lay lowest in PBEsol but that neither of the two could hold, and the hybrid hasn't tested any other charge. The valence-band top is the perfect cell's highest level, moved by r²SCAN's step from its k-point to the true top, and the gap of 1.9 eV is HSE06's by our DFT code.", "Where Ni has a partly filled d or f shell, its levels are less sure, since its structures and spins come from semilocal functionals, and a hybrid too can misplace such a shell.", "Only the nearest neighbours are listed, so longer bonds may be left out."], "structure": {"cell": {"a": 3.267, "c": 10.718}, "sites": [["In", "1a", 0, 0, 0], ["Ga", "1a", 0, 0, 0.4997], ["Ga", "1b", "1/3", "2/3", 0.2605], ["Ga", "1b", "1/3", "2/3", 0.7387], ["N", "1a", 0, 0, 0.2031], ["N", "1a", 0, 0, 0.6814], ["N", "1b", "1/3", "2/3", 0.4422], ["N", "1b", "1/3", "2/3", 0.9181]], "relaxed_in": "r²SCAN", "starting_structure": "a calculated one from the Alexandria database"}, "values": {"host_band_gap_eV": 1.86, "stable_charges": [0, -1], "transition_levels": [{"charges": "0/-1", "above_valence_band_eV": 1.01, "below_conduction_band_eV": 0.84}]}, "ground_state": {"method": "r²SCAN", "program": "our DFT code", "energy_above_hull_meV_per_atom": 64, "magnetic_order": "none"}, "notes_on_the_results": {"notes": ["Charges from +3 to −3 were calculated, in a supercell of 72 atoms whose images lie 9.8 Å apart. There, at one mean-value k-point, away from Γ, VASP relaxed 37 defect structures with PBEsol, and then, with r²SCAN, the best at each charge that the defect held. A relaxation stops, often at its first step in the second functional, once it is predicted to gain under 4 meV more in the first or 8 meV in the second, and that gain is counted. One that runs out of steps may have up to 50 meV left. The size correction (after Kumagai and Oba) uses a static permittivity of 10.8 to 11.2 by axis. Of three sites it is on the one that is lowest at a charge of −1, by 0.25 and 0.31 eV in PBEsol. Its other charges were started only there, and on another site its levels may differ.", "As the Fermi level rises through the gap, the defect's charge goes from 0 to −1. (0/−1) lies 1.01 eV above the valence-band top and 0.84 eV below the conduction-band bottom. No positive state was found to be stable in the gap.", "Counting from the valence-band top, the study from r²SCAN's energies, in the same gap, has (0/−1) at 1.38 eV.", "At a charge of −1, with two unpaired electrons and 88% of the atoms' spin on one Ni, it has 4 N at 1.99 to 2.03 Å, where Ga had 4 N at 1.95 to 1.98 Å. At a charge of 0, with three unpaired electrons and 69% of the atoms' spin on one Ni, it has 4 N at 1.93 to 1.98 Å, where Ga had 4 N at 1.95 to 1.98 Å.", "In HSE06 some of the charge is in a band at a charge of +3, +1 and −3, so those are left out.", "These further numbers aren't settled. A state at a charge of +1 isn't counted, since some of the charge is in a band. If it is counted, then by HSE06's own states, at +3, +1, 0, −1 and −3, (+1/0) lies 0.03 eV above the valence-band top. The energy of so spread a hole depends on the cell. At its one k-point, the perfect crystal's highest filled level lies 0.10 eV below the valence-band top, and the hole gains up to 0.15 eV by exchange with itself.", "The remaining notes are on the crystal's structure and ground state.", "At its size, the gap in r²SCAN is typically 20 to 40% too narrow, by our tests, and can be under half the real one."]}, "run_times": {"this_property": ["Our DFT code, r²SCAN single point (8 atoms, 144 k-points): 4 s on 4 vCPUs (AMD EPYC).", "Our DFT code, HSE06 single point (8 atoms, 192 k-points): 21 s on 16 vCPUs (AMD EPYC).", "Our DFT code, r²SCAN single point with band energies (8 atoms, 225 k-points, bands at 4 k-points): 5 s on 4 vCPUs (AMD EPYC).", "Our DFT code, r²SCAN DFPT Γ-point phonons, permittivity and Born charges with their ground state (8 atoms, 225 k-points, 972-point k-mesh for the density and further k-points of its own for the field's response): 68 s on 16 vCPUs (AMD EPYC).", "pydefect, finite-size charge corrections, 45 runs: 2 to 3 s each on 4 vCPUs (AMD EPYC), summing to 1.9 min.", "Its runs, timed or not, include those on the perfect crystal, and the semilocal search for the defect's structures."]}}